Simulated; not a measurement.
{"series": "on α-cristobalite SiO₂(101) with 4.9 single silanols per nm²: first NiCp₂ binds at O–H and loses Cp as CpH; and in this step H₂O replaces the grafted group's Cp with OH, releasing CpH, with or without a helper, whose own adsorption counts in energies from the gas", "what_changes": "the helping molecule", "about": "These values are gathered from the members' own records, and the series may have further members that aren't given here. A pair of members is compared in the methods that have both. The methods disagree on it if two put it in opposite orders, each by more than any stated margin, and it's otherwise too close to tell if one is within that margin. Signs are counted likewise. A percentage is null where the mean size is within the margin. Agreement between methods doesn't show that they're right.", "quantities": [{"quantity": "the barrier from the lowest earlier minimum on the surface to the saddle, in eV", "methods_and_checks": ["Plane-wave PAW DFT on slabs in the DFT code, with no zero-point terms. A learned potential proposed the structures, r²SCAN+rVV10 converged them, and any other method is a single point on those. This sort of step missed our check against measurements. Against 4 measured apparent activation energies, of silanes with silica's OH and of water with Al–CH₃, with zero-point terms added, r²SCAN+rVV10 was off by 0.27 eV on average (31% of their mean size), and too low in 2. On the same structures the error was 0.26 eV (30%) in HSE06-D3(BJ), 0.28 eV (33%) in rev-vdW-DF2, 0.48 eV (56%) in RPBE. Of 5 differences over 0.3 eV between those cases, r²SCAN+rVV10 had the right sign in 3, and was off by 0.45 eV (55%) on average. One reference was measured in supercritical CO₂, and one is our slope through two measured rates. No barrier of a metal precursor, or on a nitride, was checked. As a rough test of energies, one molecule's ligand exchanges in r²SCAN+rVV10 released this share of a whole cycle's measured heat, which includes the film's condensation: 72% for Al₂O₃. RPBE has no dispersion term, so can put a state that dispersion binds, as it does a large adsorbed molecule, far too high. The methods' agreement is therefore also counted without it."], "members": [{"member": "none", "note": "Its own record lists a doubt.", "r²SCAN+rVV10": 1.22, "HSE06-D3(BJ)": 1.31, "rev-vdW-DF2": 1.49, "RPBE": 1.49, "ωB97M-V": 1.45}, {"member": "one H₂O from the gas, which passes the proton on", "note": "Its own record lists a doubt.", "r²SCAN+rVV10": 1.79, "HSE06-D3(BJ)": 2.27, "rev-vdW-DF2": 1.3, "RPBE": 1.4, "ωB97M-V": 2.38}], "agreement": {"margin": 0.03, "all methods but RPBE": {"on_each_member's_sign": {"agree": 2, "disagree": 0}, "on_each_pair's_order": {"agree": 0, "disagree": 1}}, "all methods": {"on_each_member's_sign": {"agree": 2, "disagree": 0}, "on_each_pair's_order": {"agree": 0, "disagree": 1}}, "HSE06-D3(BJ) against r²SCAN+rVV10": {"on_each_member's_sign": {"agree": 2, "disagree": 0}, "on_each_pair's_order": {"agree": 1, "disagree": 0}, "mean_difference": 0.285, "mean_absolute_difference_as_percent_of_the_mean_size": 18.9, "mean_absolute_difference_in_changes_between_members_as_percent_of_their_mean_size": 68.4}, "rev-vdW-DF2 against r²SCAN+rVV10": {"on_each_member's_sign": {"agree": 2, "disagree": 0}, "on_each_pair's_order": {"agree": 0, "disagree": 1}, "mean_difference": -0.11, "mean_absolute_difference_as_percent_of_the_mean_size": 25.2, "mean_absolute_difference_in_changes_between_members_as_percent_of_their_mean_size": 133.3}, "ωB97M-V against r²SCAN+rVV10": {"on_each_member's_sign": {"agree": 2, "disagree": 0}, "on_each_pair's_order": {"agree": 1, "disagree": 0}, "mean_difference": 0.41, "mean_absolute_difference_as_percent_of_the_mean_size": 27.2, "mean_absolute_difference_in_changes_between_members_as_percent_of_their_mean_size": 63.2}, "RPBE against r²SCAN+rVV10": {"on_each_member's_sign": {"agree": 2, "disagree": 0}, "on_each_pair's_order": {"agree": 0, "disagree": 1}, "mean_difference": -0.06, "mean_absolute_difference_as_percent_of_the_mean_size": 21.9, "mean_absolute_difference_in_changes_between_members_as_percent_of_their_mean_size": 115.8}}}, {"quantity": "the largest rise on the whole way from the reactants to the products, any desorption included, in eV", "methods_and_checks": ["Plane-wave PAW DFT on slabs in the DFT code, with no zero-point terms. A learned potential proposed the structures, r²SCAN+rVV10 converged them, and any other method is a single point on those. This sort of step missed our check against measurements. Against 4 measured apparent activation energies, of silanes with silica's OH and of water with Al–CH₃, with zero-point terms added, r²SCAN+rVV10 was off by 0.27 eV on average (31% of their mean size), and too low in 2. On the same structures the error was 0.26 eV (30%) in HSE06-D3(BJ), 0.28 eV (33%) in rev-vdW-DF2, 0.48 eV (56%) in RPBE. Of 5 differences over 0.3 eV between those cases, r²SCAN+rVV10 had the right sign in 3, and was off by 0.45 eV (55%) on average. One reference was measured in supercritical CO₂, and one is our slope through two measured rates. No barrier of a metal precursor, or on a nitride, was checked. As a rough test of energies, one molecule's ligand exchanges in r²SCAN+rVV10 released this share of a whole cycle's measured heat, which includes the film's condensation: 72% for Al₂O₃. RPBE has no dispersion term, so can put a state that dispersion binds, as it does a large adsorbed molecule, far too high. The methods' agreement is therefore also counted without it."], "members": [{"member": "none", "note": "Its own record lists a doubt.", "r²SCAN+rVV10": 1.55, "HSE06-D3(BJ)": 1.42, "rev-vdW-DF2": 1.59, "RPBE": 1.49, "ωB97M-V": 1.45}, {"member": "one H₂O from the gas, which passes the proton on", "note": "Its own record lists a doubt.", "r²SCAN+rVV10": 2.56, "HSE06-D3(BJ)": 2.38, "rev-vdW-DF2": 2.49, "RPBE": 1.4, "ωB97M-V": 2.38}], "agreement": {"margin": 0.03, "all methods but RPBE": {"on_each_member's_sign": {"agree": 2, "disagree": 0}, "on_each_pair's_order": {"agree": 1, "disagree": 0}}, "all methods": {"on_each_member's_sign": {"agree": 2, "disagree": 0}, "on_each_pair's_order": {"agree": 0, "disagree": 1}}, "HSE06-D3(BJ) against r²SCAN+rVV10": {"on_each_member's_sign": {"agree": 2, "disagree": 0}, "on_each_pair's_order": {"agree": 1, "disagree": 0}, "mean_difference": -0.155, "mean_absolute_difference_as_percent_of_the_mean_size": 7.5, "mean_absolute_difference_in_changes_between_members_as_percent_of_their_mean_size": 5.0}, "rev-vdW-DF2 against r²SCAN+rVV10": {"on_each_member's_sign": {"agree": 2, "disagree": 0}, "on_each_pair's_order": {"agree": 1, "disagree": 0}, "mean_difference": -0.015, "mean_absolute_difference_as_percent_of_the_mean_size": 2.7, "mean_absolute_difference_in_changes_between_members_as_percent_of_their_mean_size": 10.9}, "ωB97M-V against r²SCAN+rVV10": {"on_each_member's_sign": {"agree": 2, "disagree": 0}, "on_each_pair's_order": {"agree": 1, "disagree": 0}, "mean_difference": -0.14, "mean_absolute_difference_as_percent_of_the_mean_size": 6.8, "mean_absolute_difference_in_changes_between_members_as_percent_of_their_mean_size": 7.9}, "RPBE against r²SCAN+rVV10": {"on_each_member's_sign": {"agree": 2, "disagree": 0}, "on_each_pair's_order": {"agree": 0, "disagree": 1}, "mean_difference": -0.61, "mean_absolute_difference_as_percent_of_the_mean_size": 29.7, "mean_absolute_difference_in_changes_between_members_as_percent_of_their_mean_size": 108.9}}}, {"quantity": "the saddle's energy from the gas, in eV", "methods_and_checks": ["Plane-wave PAW DFT on slabs in the DFT code, with no zero-point terms. A learned potential proposed the structures, r²SCAN+rVV10 converged them, and any other method is a single point on those. This sort of step missed our check against measurements. Against 4 measured apparent activation energies, of silanes with silica's OH and of water with Al–CH₃, with zero-point terms added, r²SCAN+rVV10 was off by 0.27 eV on average (31% of their mean size), and too low in 2. On the same structures the error was 0.26 eV (30%) in HSE06-D3(BJ), 0.28 eV (33%) in rev-vdW-DF2, 0.48 eV (56%) in RPBE. Of 5 differences over 0.3 eV between those cases, r²SCAN+rVV10 had the right sign in 3, and was off by 0.45 eV (55%) on average. One reference was measured in supercritical CO₂, and one is our slope through two measured rates. No barrier of a metal precursor, or on a nitride, was checked. As a rough test of energies, one molecule's ligand exchanges in r²SCAN+rVV10 released this share of a whole cycle's measured heat, which includes the film's condensation: 72% for Al₂O₃. RPBE has no dispersion term, so can put a state that dispersion binds, as it does a large adsorbed molecule, far too high. The methods' agreement is therefore also counted without it."], "members": [{"member": "none", "note": "Its own record lists a doubt.", "r²SCAN+rVV10": 0.38, "HSE06-D3(BJ)": 0.52, "rev-vdW-DF2": 0.86, "RPBE": 1.28, "ωB97M-V": 0.61}, {"member": "one H₂O from the gas, which passes the proton on", "note": "Its own record lists a doubt.", "r²SCAN+rVV10": 0.02, "HSE06-D3(BJ)": 0.59, "rev-vdW-DF2": -0.18, "RPBE": 0.78, "ωB97M-V": 0.73}], "agreement": {"margin": 0.03, "all methods but RPBE": {"on_each_member's_sign": {"agree": 1, "disagree": 1}, "on_each_pair's_order": {"agree": 0, "disagree": 1}}, "all methods": {"on_each_member's_sign": {"agree": 1, "disagree": 1}, "on_each_pair's_order": {"agree": 0, "disagree": 1}}, "HSE06-D3(BJ) against r²SCAN+rVV10": {"on_each_member's_sign": {"agree": 1, "disagree": 0, "too_close_to_tell": 1}, "on_each_pair's_order": {"agree": 0, "disagree": 1}, "mean_difference": 0.355, "mean_absolute_difference_as_percent_of_the_mean_size": 177.5, "mean_absolute_difference_in_changes_between_members_as_percent_of_their_mean_size": 119.4}, "rev-vdW-DF2 against r²SCAN+rVV10": {"on_each_member's_sign": {"agree": 1, "disagree": 0, "too_close_to_tell": 1}, "on_each_pair's_order": {"agree": 1, "disagree": 0}, "mean_difference": 0.14, "mean_absolute_difference_as_percent_of_the_mean_size": 170.0, "mean_absolute_difference_in_changes_between_members_as_percent_of_their_mean_size": 188.9}, "ωB97M-V against r²SCAN+rVV10": {"on_each_member's_sign": {"agree": 1, "disagree": 0, "too_close_to_tell": 1}, "on_each_pair's_order": {"agree": 0, "disagree": 1}, "mean_difference": 0.47, "mean_absolute_difference_as_percent_of_the_mean_size": 235.0, "mean_absolute_difference_in_changes_between_members_as_percent_of_their_mean_size": 133.3}, "RPBE against r²SCAN+rVV10": {"on_each_member's_sign": {"agree": 1, "disagree": 0, "too_close_to_tell": 1}, "on_each_pair's_order": {"agree": 1, "disagree": 0}, "mean_difference": 0.83, "mean_absolute_difference_as_percent_of_the_mean_size": 415.0, "mean_absolute_difference_in_changes_between_members_as_percent_of_their_mean_size": 38.9}}}, {"quantity": "the adsorption energy, in eV", "methods_and_checks": ["Plane-wave PAW DFT on slabs in the DFT code, with no zero-point terms. A learned potential proposed the structures, r²SCAN+rVV10 converged them, and any other method is a single point on those. This sort of step missed our check against measurements. Against 4 measured apparent activation energies, of silanes with silica's OH and of water with Al–CH₃, with zero-point terms added, r²SCAN+rVV10 was off by 0.27 eV on average (31% of their mean size), and too low in 2. On the same structures the error was 0.26 eV (30%) in HSE06-D3(BJ), 0.28 eV (33%) in rev-vdW-DF2, 0.48 eV (56%) in RPBE. Of 5 differences over 0.3 eV between those cases, r²SCAN+rVV10 had the right sign in 3, and was off by 0.45 eV (55%) on average. One reference was measured in supercritical CO₂, and one is our slope through two measured rates. No barrier of a metal precursor, or on a nitride, was checked. As a rough test of energies, one molecule's ligand exchanges in r²SCAN+rVV10 released this share of a whole cycle's measured heat, which includes the film's condensation: 72% for Al₂O₃. RPBE has no dispersion term, so can put a state that dispersion binds, as it does a large adsorbed molecule, far too high. The methods' agreement is therefore also counted without it."], "members": [{"member": "none", "note": "Its own record lists a doubt.", "r²SCAN+rVV10": -0.84, "HSE06-D3(BJ)": -0.79, "rev-vdW-DF2": -0.63, "RPBE": -0.21, "ωB97M-V": -0.84}, {"member": "one H₂O from the gas, which passes the proton on", "note": "Its own record lists a doubt.", "r²SCAN+rVV10": -1.77, "HSE06-D3(BJ)": -1.68, "rev-vdW-DF2": -1.48, "RPBE": -0.62, "ωB97M-V": -1.65}], "agreement": {"margin": 0.03, "all methods but RPBE": {"on_each_member's_sign": {"agree": 2, "disagree": 0}, "on_each_pair's_order": {"agree": 1, "disagree": 0}}, "all methods": {"on_each_member's_sign": {"agree": 2, "disagree": 0}, "on_each_pair's_order": {"agree": 1, "disagree": 0}}, "HSE06-D3(BJ) against r²SCAN+rVV10": {"on_each_member's_sign": {"agree": 2, "disagree": 0}, "on_each_pair's_order": {"agree": 1, "disagree": 0}, "mean_difference": 0.07, "mean_absolute_difference_as_percent_of_the_mean_size": 5.4, "mean_absolute_difference_in_changes_between_members_as_percent_of_their_mean_size": 4.3}, "rev-vdW-DF2 against r²SCAN+rVV10": {"on_each_member's_sign": {"agree": 2, "disagree": 0}, "on_each_pair's_order": {"agree": 1, "disagree": 0}, "mean_difference": 0.25, "mean_absolute_difference_as_percent_of_the_mean_size": 19.2, "mean_absolute_difference_in_changes_between_members_as_percent_of_their_mean_size": 8.6}, "ωB97M-V against r²SCAN+rVV10": {"on_each_member's_sign": {"agree": 2, "disagree": 0}, "on_each_pair's_order": {"agree": 1, "disagree": 0}, "mean_difference": 0.06, "mean_absolute_difference_as_percent_of_the_mean_size": 4.6, "mean_absolute_difference_in_changes_between_members_as_percent_of_their_mean_size": 12.9}, "RPBE against r²SCAN+rVV10": {"on_each_member's_sign": {"agree": 2, "disagree": 0}, "on_each_pair's_order": {"agree": 1, "disagree": 0}, "mean_difference": 0.89, "mean_absolute_difference_as_percent_of_the_mean_size": 68.2, "mean_absolute_difference_in_changes_between_members_as_percent_of_their_mean_size": 55.9}}}, {"quantity": "the reaction energy, in eV", "methods_and_checks": ["Plane-wave PAW DFT on slabs in the DFT code, with no zero-point terms. A learned potential proposed the structures, r²SCAN+rVV10 converged them, and any other method is a single point on those. This sort of step missed our check against measurements. Against 4 measured apparent activation energies, of silanes with silica's OH and of water with Al–CH₃, with zero-point terms added, r²SCAN+rVV10 was off by 0.27 eV on average (31% of their mean size), and too low in 2. On the same structures the error was 0.26 eV (30%) in HSE06-D3(BJ), 0.28 eV (33%) in rev-vdW-DF2, 0.48 eV (56%) in RPBE. Of 5 differences over 0.3 eV between those cases, r²SCAN+rVV10 had the right sign in 3, and was off by 0.45 eV (55%) on average. One reference was measured in supercritical CO₂, and one is our slope through two measured rates. No barrier of a metal precursor, or on a nitride, was checked. As a rough test of energies, one molecule's ligand exchanges in r²SCAN+rVV10 released this share of a whole cycle's measured heat, which includes the film's condensation: 72% for Al₂O₃. RPBE has no dispersion term, so can put a state that dispersion binds, as it does a large adsorbed molecule, far too high. The methods' agreement is therefore also counted without it."], "members": [{"member": "none", "note": "Its own record lists a doubt.", "r²SCAN+rVV10": 0.71, "HSE06-D3(BJ)": 0.64, "rev-vdW-DF2": 0.95, "RPBE": 0.73, "ωB97M-V": 0.59}, {"member": "one H₂O from the gas, which passes the proton on", "note": "Its own record lists a doubt.", "r²SCAN+rVV10": 0.71, "HSE06-D3(BJ)": 0.63, "rev-vdW-DF2": 0.95, "RPBE": 0.73, "ωB97M-V": 0.59}], "agreement": {"margin": 0.03, "all methods but RPBE": {"on_each_member's_sign": {"agree": 2, "disagree": 0}, "on_each_pair's_order": {"agree": 0, "disagree": 0, "too_close_to_tell": 1}}, "all methods": {"on_each_member's_sign": {"agree": 2, "disagree": 0}, "on_each_pair's_order": {"agree": 0, "disagree": 0, "too_close_to_tell": 1}}, "HSE06-D3(BJ) against r²SCAN+rVV10": {"on_each_member's_sign": {"agree": 2, "disagree": 0}, "on_each_pair's_order": {"agree": 0, "disagree": 0, "too_close_to_tell": 1}, "mean_difference": -0.075, "mean_absolute_difference_as_percent_of_the_mean_size": 10.6, "mean_absolute_difference_in_changes_between_members_as_percent_of_their_mean_size": null}, "rev-vdW-DF2 against r²SCAN+rVV10": {"on_each_member's_sign": {"agree": 2, "disagree": 0}, "on_each_pair's_order": {"agree": 0, "disagree": 0, "too_close_to_tell": 1}, "mean_difference": 0.24, "mean_absolute_difference_as_percent_of_the_mean_size": 33.8, "mean_absolute_difference_in_changes_between_members_as_percent_of_their_mean_size": null}, "ωB97M-V against r²SCAN+rVV10": {"on_each_member's_sign": {"agree": 2, "disagree": 0}, "on_each_pair's_order": {"agree": 0, "disagree": 0, "too_close_to_tell": 1}, "mean_difference": -0.12, "mean_absolute_difference_as_percent_of_the_mean_size": 16.9, "mean_absolute_difference_in_changes_between_members_as_percent_of_their_mean_size": null}, "RPBE against r²SCAN+rVV10": {"on_each_member's_sign": {"agree": 2, "disagree": 0}, "on_each_pair's_order": {"agree": 0, "disagree": 0, "too_close_to_tell": 1}, "mean_difference": 0.02, "mean_absolute_difference_as_percent_of_the_mean_size": 2.8, "mean_absolute_difference_in_changes_between_members_as_percent_of_their_mean_size": null}}}]}